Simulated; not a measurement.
{"formula": "LiBaNpTe3", "space_group": "Cmcm", "property": "effective masses", "method": {"name": "r²SCAN+rVV10 without spin–orbit coupling or phonons, as the bare bands' conductivity masses, averaged over each edge's carriers at 300 K", "program": "The DFT code and BoltzTraP2 26.3.1", "known_error": "We have no test on magnets or on f bands, whose masses depend strongly on the functional."}, "notes": ["A carrier's mass is the harmonic mean over directions.", "The distance to the next band is the least at one k-point, among the states within 0.1 eV of the edge.", "The moments are held in their order, which a real crystal may have lost at 300 K. Another order, even of nearly the same energy, can halve or double a heavy mass.", "In reality an actinide's 5f bands are much changed by spin–orbit coupling and by correlation, which are left out, so the figures for any edge that is made of them are only a rough guide.", "The remaining notes are on the crystal's structure and ground state.", "A partly filled 5f shell has several states in r²SCAN, and a calculation can end in one that is up to 0.1 eV per atom above the lowest, with another gap and another ranking of the magnetic orders.", "The ground state's moments on neptunium are the spins alone, without the orbital moments that spin–orbit coupling brings. The real moments on neptunium, and their order, may be quite different, or they may vanish.", "The ground state's band edges weren't searched for again with spin–orbit coupling, so its gap with that may be too wide. The ground state's two gaps alone don't show whether spin–orbit coupling has inverted the bands.", "With moments on an open 5f shell, the gap in r²SCAN+rVV10 was typically one to two thirds of HSE06's in our tests, both without spin–orbit coupling, which may narrow them.", "With spin–orbit coupling a gap in r²SCAN+rVV10 is usually too narrow, unless the bands are inverted, so it needn't be nearer the real one than the gap without.", "r²SCAN+rVV10 can choose the wrong magnetic order, or give one to a crystal that really has none."], "caution": "Some of these results are doubtful; see the notes after them.", "values": {"electron_mass_mₑ": 0.47, "electron_masses_by_direction_mₑ": {"along a": 0.3, "along b": 0.6, "along c": 0.77}, "electron_density_of_states_mass_mₑ": 0.5, "effective_density_of_conduction_states_at_300_K_per_cm3": 8.8e+18, "distance_to_the_next_conduction_band_of_its_spin_eV": 0.32, "hole_mass_mₑ": 1.6, "hole_masses_by_direction_mₑ": {"along b": 1.4, "along a": 1.5, "along c": 2.0}, "hole_density_of_states_mass_mₑ": 1.3, "effective_density_of_valence_states_at_300_K_per_cm3": 3.7e+19, "distance_to_the_next_valence_band_of_its_spin_eV": 0.03}, "structure": {"cell": {"a": 4.589, "b": 14.887, "c": 11.702}, "sites": [["Li", "4c", 0, 0.4728, 0.25], ["Ba", "4c", 0, 0.7496, 0.25], ["Np", "4a", 0, 0, 0], ["Te", "4c", 0, 0.0748, 0.25], ["Te", "8f", 0, 0.3612, 0.0624]], "relaxed_in": "r²SCAN+rVV10", "starting_structure": "a calculated one from the Open Quantum Materials Database"}, "ground_state": {"method": "r²SCAN+rVV10", "program": "dft", "energy_above_hull_meV_per_atom": 0, "magnetic_order": "antiferromagnetic"}, "notes_on_the_results": {"notes": ["The gap of these bands, 0.81 eV, is well under HSE06's, 1.40, so a light band's mass is probably too light.", "The magnetic cell is twice as large as the crystal's primitive cell. That folds the bands, so the next band can be the same one, brought from another wavevector."]}, "run_times": {"this_property": ["r²SCAN+rVV10 single point with band energies, 6 runs (24 atoms, 48 k-points, spin-polarised): from 4.9 min (bands at 22 k-points) to 16 min (bands at 320 k-points) on 16 vCPUs, summing to 46 min.", "BoltzTraP2, band interpolation and Boltzmann transport (24 atoms, 20 bands, 336 irreducible k-points): 7 s on 4 vCPUs (Intel Xeon).", "Together these used 12 vCPU-hours."]}}